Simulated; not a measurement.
{"formula": "Ba3RhAu2", "space_group": "Pnma", "property": "relaxed structure and formation energy", "method": {"name": "r²SCAN", "program": "dft", "known_error": "On alloys and other crystals with few anions or none in our tests, it missed measured formation enthalpies by 0.05 eV per atom and volumes by 1.5% on average. Its competing phases and elements may have used any of our builds. Put on one zero, their energies agreed within 0.13 meV per atom in nine of ten, but about one magnetic run in fifty ended in another state."}, "notes": ["A learned potential took the relaxation's first steps, and DFT finished it. No distortion of lower symmetry was looked for, except any that an order of spins or orbitals brings, so the crystal may be unstable against one.", "The values with spin–orbit coupling rest on a further run, with no atom moved. All the others leave it out.", "The hull is built from a list of measured and predicted phases of these elements, in the same method. Most of those were relaxed by a learned potential and then loosely by DFT, which in a few left the potential's cell as it was.", "In our tests the cohesive energies of 22 transition metals missed by 0.4 eV per atom on average, and a compound carries its elements' errors in proportion.", "The states at the Fermi level are averaged over about 0.1 eV.", "A label such as Ba1 counts that element's sites, in the structure's order.", "The formation energy is relative to bcc Ba, fcc Rh and fcc Au.", "Our list of phases has no other structure of this formula, so none was compared."], "values": {"formation_energy_eV_per_atom": -0.59, "energy_above_hull_meV_per_atom": 10, "cohesive_energy_eV_per_atom": 3.66, "band_gap_eV": 0.0, "states_at_fermi_level_per_eV_per_atom": 0.55, "unenhanced_sommerfeld_coefficient_mJ_per_K2_per_mol_of_atoms": 1.31, "density_g_per_cm3": 7.76, "volume_Å3_per_atom": 32.43, "magnetic_order": "none", "formation_energy_with_spin_orbit_eV_per_atom": -0.589, "band_gap_with_spin_orbit_eV": 0.0, "states_at_fermi_level_with_spin_orbit_per_eV_per_atom": 0.53, "dimensions_of_bonding": 3, "is_polar": false, "nearest_neighbours_Å": {"Rh–Au": 2.77, "Ba–Rh": 3.08}, "neighbours": {"Ba1": "1 Rh at 3.31 Å, 5 Au (2 at 3.33, 2 at 3.48 and 1 at 3.52 Å) and 6 Ba (2 at 4.23, 2 at 4.29 and 2 at 4.41 Å)", "Ba2": "2 Rh at 3.08 Å, 4 Au (1 at 3.33, 2 at 3.45 and 1 at 3.49 Å) and 7 Ba at 3.88 to 4.41 Å [1 more Au at 4.06 Å]", "Ba3": "3 Rh (2 at 3.30 and 1 at 3.38 Å), 5 Au (2 at 3.37, 1 at 3.38 and 2 at 3.47 Å) and 5 Ba (1 at 3.88, 2 at 4.02 and 2 at 4.19 Å)", "Rh": "3 Au (1 at 2.77 and 2 at 2.85 Å) and 6 Ba at 3.08 to 3.38 Å", "Au1": "1 Rh at 2.77 Å and 7 Ba at 3.45 to 3.52 Å", "Au2": "2 Rh at 2.85 Å (107° apart) and 7 Ba at 3.33 to 3.49 Å"}, "lowest_mixture_of_other_formulas": [{"formula": "BaAu", "space_group": "Pnma", "share_of_atoms": 0.667, "formation_energy_eV_per_atom": -0.789, "structure_is_from": "the Materials Project"}, {"formula": "BaRh", "space_group": "R-3m", "share_of_atoms": 0.333, "formation_energy_eV_per_atom": -0.223, "structure_is_from": "Alexandria"}], "energy_above_that_mixture_meV_per_atom": 10}, "structure": {"cell": {"a": 13.059, "b": 4.597, "c": 12.964}, "sites": [["Ba", "4c", 0.0475, 0.25, 0.1283], ["Ba", "4c", 0.2302, 0.25, 0.7956], ["Ba", "4c", 0.3844, 0.25, 0.0517], ["Rh", "4c", 0.1309, 0.25, 0.3695], ["Au", "4c", 0.3051, 0.25, 0.4913], ["Au", "4c", 0.4848, 0.25, 0.8113]], "relaxed_in": "r²SCAN", "before_relaxation": {"source": "a calculated one from the Alexandria database", "space_group": "Pnma", "cell": {"a": 13.167, "b": 4.671, "c": 13.052}, "sites": [["Ba", "4c", 0.0484, 0.25, 0.1279], ["Ba", "4c", 0.2285, 0.25, 0.7951], ["Ba", "4c", 0.3847, 0.25, 0.0521], ["Rh", "4c", 0.1289, 0.25, 0.3704], ["Au", "4c", 0.3049, 0.25, 0.4912], ["Au", "4c", 0.4835, 0.25, 0.8104]]}}, "notes_on_the_results": {"notes": ["No lower state came from starting with parallel spins."]}, "run_times": {"relaxation_and_ground_state": ["The learned potential PET-MAD, first guess at the structure, which DFT may not use (24 atoms): 13 s on 4 vCPUs (Intel Xeon).", "r²SCAN single point, 2 runs (24 atoms): 41 s (40 k-points, light settings) and 65 s (12 k-points, spin-polarised) on 4 vCPUs (Intel Xeon).", "r²SCAN single point, 3 runs (24 atoms): from 30 s (40 k-points, spin-polarised, light settings) to 46 s (126 k-points) on 16 vCPUs (Intel Xeon), summing to 1.8 min.", "r²SCAN relaxation (24 atoms, 48 k-points, 5 steps): 54 s on 16 vCPUs (Intel Xeon).", "r²SCAN single point with band energies (24 atoms, 81 k-points, bands at 81 k-points): 79 s on 16 vCPUs (Intel Xeon).", "r²SCAN single point with density of states (24 atoms, 32 k-points, 256-point k-mesh for the density of states): 69 s on 16 vCPUs (Intel Xeon).", "r²SCAN+SOC single point with density of states (24 atoms, 32 k-points, 256-point k-mesh for the density of states): 2.9 min on 16 vCPUs (Intel Xeon).", "Together these used 2.3 vCPU-hours."]}}